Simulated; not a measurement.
{"formula": "YCu4Si3", "space_group": "P4/mmm", "property": "optical response and colour of a metal", "method": {"name": "r²SCAN", "program": "dft", "known_error": "In our tests on 21 metals, its reflectance near 633 nm missed the measured one by 4 percentage points in the median, but by 19 to 28 in copper, TiN and AuAl₂, and in an earlier test by 38 in VN."}, "notes": ["The spectrum is that of independent particles, without local fields or spin–orbit coupling. The free electrons' damping isn't calculated, but taken as 0.1 eV. The transitions between bands are smeared by 0.1 eV, and their lifetimes, which would smooth peaks and dips, are left out.", "A reflectance is a flat surface's at normal incidence, and the colour is that of its mirror reflection in daylight. They and ε are means over polarisations. The film is free-standing and has that mean ε, and the sunlight is AM1.5G. The sphere is far smaller than the wavelength, and a value for a range is a mean over photon energy. The dip is the lowest clear local minimum from 390 to 750 nm, and its place is only rough.", "r²SCAN puts the filled d bands of Cu too high, so any transitions from them begin too low, in a true metal by some tenths of an eV.", "The lowest plasmon is taken as the first energy at which ε₁ rises through zero with an ε₂ under 2, or under 5 if that zero is sharp. The strongest peak of energy loss can lie far higher. Over 8 eV ε₁ often grazes zero, so the plasmon can be many eV wide, and another zero could have counted. Its energy hasn't been tested against measurement."], "values": {"unscreened_plasma_energy_of_free_electrons_eV": 6.03, "least_unscreened_plasma_energy_over_polarisations_eV": 5.25, "polarisation_of_plasmon_and_onset": "across c", "lowest_plasmon_eV": 16.31, "interband_onset_eV": null, "reflectance_percent": {"450 nm": 38, "550 nm": 40, "633 nm": 50, "650 nm": 52}, "permittivity_at_633_nm": {"ε1": -2.6, "ε2": 11}, "dip_in_reflectance": {"wavelength_nm": 520, "reflectance_percent": 37}, "interband_ε2": {"0.5 eV": 39, "0.75 eV": 29, "1 eV": 19, "1.25 eV": 11, "1.5 eV": 10, "2 eV": 10, "3 eV": 13, "5 eV": 8.6}, "plasmonic_quality_−ε1/ε2_at_633_nm": 0.24, "colour_CIELAB": {"L*": 70, "a*": 7, "b*": 4, "C*": 8}, "sunlight_absorbed_by_an_opaque_piece_percent": 41, "daylight_through_a_10_nm_film_percent": 42, "width_of_hyperbolic_range_eV": 0.0, "absorption_of_a_small_sphere_in_water_um2_per_um3": {"400 to 700 nm": 19, "700 to 1350 nm": 7.7}, "mean_interband_ε2_from_800_to_2500_nm": 21}, "structure": {"cell": {"a": 3.977, "c": 7.522}, "sites": [["Y", "1a", 0, 0, 0], ["Cu", "4i", 0, 0.5, 0.3252], ["Si", "1b", 0, 0, 0.5], ["Si", "2h", 0.5, 0.5, 0.1542]], "relaxed_in": "r²SCAN", "starting_structure": "a calculated one from the Alexandria database"}, "ground_state": {"method": "r²SCAN", "program": "dft", "energy_above_hull_meV_per_atom": 38, "magnetic_order": "none"}, "notes_on_the_results": {"notes": ["The free electrons' plasma energy is 6.03 eV (6.4 across c and 5.3 along c). The plasmon is given for light polarised across c, where the crystal conducts best. That polarisation's ε₁ first rises through zero at 2.25 eV, but with an ε₂ of 8.8 that is too damped to count as a plasmon. The lowest zero that is sharp, or has little loss, is the plasmon at 16.31 eV.", "Up to 8 eV, the mean ε₂ of the transitions between bands has a local peak of 14 at 3.5 eV. For light polarised across c, the ε₂ of the transitions between bands is already over 1 at 0.3 eV, the lowest energy that is looked at, so no onset is given. A clear window, in which it stays under 1 just above the plasmon, is looked for only where the plasmon lies under 5 eV.", "Between 0.5 and 5 eV, a small sphere of it in water absorbs with its most prominent peak at 2.26 eV, where its cross-section for each volume is 22 μm² per μm³ and ε is 0.03 + 8.8i for the polarisation that absorbs most. By 5 eV that cross-section has risen further, to 62. The sphere's plasmon needs ε₁ near −3.5 and a small ε₂.", "From 3.52 eV to 4.05 eV, ε₁ is negative for one polarisation and positive for another, and that is the widest of several such stretches. But to count as hyperbolic it has to be larger in size than ε₂ in both, and no such range is 0.05 eV wide. Within that stretch it comes nearest at 3.87 eV, where ε is 2.0 + 14i across c and −1.7 + 12i along c."]}, "run_times": {"this_property": ["r²SCAN single point with independent-particle optics (8 atoms, 486 k-points, 93 bands, k·p interpolation between the k-points): 74 s on 4 vCPUs (AMD EPYC)."]}}